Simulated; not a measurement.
{"formula": "TlCaSeBr", "space_group": "R3m", "property": "band gap", "method": {"name": "HSE06, without phonons or spin–orbit coupling, but for the values that name the coupling", "program": "dft", "known_error": "In our tests on ten halides of Tl or Pb, HSE06 without spin–orbit coupling missed the measured gap by 0.3 eV on average, either way."}, "notes": ["The change that spin–orbit coupling makes to the gap is from HSE06 made self-consistent with it.", "In our tests on five halides of Tl or Pb, HSE06's gap with the coupling was 0.4 to 1.0 eV narrower than the measured one.", "Coordinates of k are in the reciprocal axes of the conventional cell."], "values": {"band_gap_eV": 2.95, "gap_type": "indirect", "valence_top_at": "zone-boundary point k = (0, 0, 1.5)", "conduction_bottom_at": "zone-boundary point k = (0.5, 0, 0.5)", "least_direct_gap_eV": 3.23, "least_direct_gap_at": "zone-boundary point k = (0, 0, 1.5)", "band_gap_with_spin_orbit_eV": 2.8, "least_direct_gap_with_spin_orbit_eV": 3.06}, "structure": {"cell": {"a": 4.212, "c": 24.083}, "sites": [["Tl", "3a", 0, 0, 0], ["Ca", "3a", 0, 0, 0.1888], ["Se", "3a", 0, 0, 0.5874], ["Br", "3a", 0, 0, 0.7851]], "relaxed_in": "r²SCAN+rVV10", "starting_structure": "a calculated one from the Alexandria database"}, "ground_state": {"method": "r²SCAN+rVV10", "program": "dft", "energy_above_hull_meV_per_atom": 33, "band_gap_eV": 2.58, "band_gap_with_spin_orbit_eV": 2.38, "magnetic_order": "none"}, "run_times": {"this_property": ["HSE06 single point with band energies, 2 runs (4 atoms): 10 s (100 k-points, bands at 3 k-points) and 18 s (32 k-points, bands at 2 k-points) on 16 vCPUs.", "HSE06+SOC single point with band energies (4 atoms, 32 k-points, bands at 2 k-points): 80 s on 16 vCPUs (Intel Xeon).", "Together these used 29 vCPU-minutes."]}}